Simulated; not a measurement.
{"formula": "Ca5Ag2Al", "space_group": "I4/mcm", "property": "electric field gradients and quadrupole couplings", "method": {"name": "r²SCAN", "program": "dft", "known_error": "In our tests on 74 crystals, 83 quadrupole couplings of various elements lay typically 10% from the measured ones, and within 25% four times in five, though small ones can be far off."}, "notes": ["The gradients are for atoms at rest. Vzz is the tensor's principal value of largest size. A coupling is the size of eQVzz/h, for the isotope's tabulated quadrupole moment Q (Stone, IAEA, INDC(NDS)-0833, 2021). A site's number counts its element's sites in the structure's order."], "caution": "Some of these results are doubtful; see the notes after them.", "structure": {"cell": {"a": 8.044, "c": 14.765}, "sites": [["Ca", "4c", 0, 0, 0], ["Ca", "16l", 0.1711, 0.6711, 0.1449], ["Ag", "8h", 0.3771, 0.8771, 0], ["Al", "4a", 0, 0, 0.25]], "relaxed_in": "r²SCAN", "starting_structure": "a calculated one from the Alexandria database"}, "values": {"sites": {"Ca1": {"Vzz_1e21_V_per_m2": 0.64, "asymmetry": 0.0, "isotope": "43Ca", "quadrupole_coupling_size_MHz": 0.627, "highest_NQR_line_MHz": 0.134}, "Ca2": {"Vzz_1e21_V_per_m2": -0.72, "asymmetry": 0.75, "isotope": "43Ca", "quadrupole_coupling_size_MHz": 0.711, "highest_NQR_line_MHz": 0.143}, "Ag": {"Vzz_1e21_V_per_m2": -5.8, "asymmetry": 0.2}, "Al": {"Vzz_1e21_V_per_m2": 0.48, "asymmetry": 0.0, "Vzz_axis": "along c (towards a neighbouring Ca)", "isotope": "27Al", "quadrupole_coupling_size_MHz": 1.72, "highest_NQR_line_MHz": 0.515}}}, "ground_state": {"method": "r²SCAN", "program": "dft", "energy_above_hull_meV_per_atom": 0, "magnetic_order": "none"}, "notes_on_the_results": {"notes": ["By Löwdin's projections, Al's p orbital along the axis of Vzz holds 0.98 electrons, and the two across it 1.02 each on average. These counts move charge from anions to cations, so they compare only between sites with like neighbours, and to about 0.03 electron. In our tests an imbalance of under 0.2 electron followed the gradient poorly.", "At Ca1, Ca2 and Ag, a coarser mesh of k-points may change the gradient by up to a quarter, or by 0.04 × 10²¹ V/m² where it is small."]}, "run_times": {"this_property": ["r²SCAN single point with electric field gradients (16 atoms, 432 k-points): 15 s on 16 vCPUs (AMD EPYC).", "r²SCAN single point with electric field gradients (16 atoms, 200 k-points): 29 s on 4 vCPUs (AMD EPYC).", "r²SCAN single point (16 atoms, 200 k-points): 43 s on 4 vCPUs (AMD EPYC).", "Together these used 8.8 vCPU-minutes."]}}